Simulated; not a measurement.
{"title": "F₂ breaking the last Ge–Ge back bond of (*Ge)GeF₃, on Ge(111), with one H on each top Ge atom", "sort": "cleavage of the last back bond", "process": "chemical etching, by neutral molecules or atoms in a vacuum, with no ions, light or solvent", "equation": "(*Ge)GeF₃ + F₂(g) → *GeF + GeF₄(g)", "notation": "A star marks an atom that is bound to the rest of the solid, a dot a dangling bond, and (g) one molecule or atom in the gas.", "surface": "Ge(111), with one H on each top Ge atom. In place of one H, a further Ge atom with F, F and F was bound to the surface.", "molecules": ["F₂, fluorine"], "series": [{"series": "A molecule breaks one of a surface atom's bonds (the proton's relay: none; the surface: Ge(111), with one H on each top Ge atom; the site: 1; the bond: to *Ge (a back bond); the atom's end groups: F₃; the atom's bonds to the solid: 1; the added atom: Ge)", "what_changes": "the etchant", "here": "F₂"}, {"series": "A molecule breaks one of a surface atom's bonds (the etchant: X₂; the proton's relay: none; the surface: Ge(111), with one H on each top Ge atom; the site: 1; the bond: to *Ge (a back bond); the atom's end groups: X₃; the atom's bonds to the solid: 1; the added atom: Ge)", "what_changes": "the halogen X", "here": "F"}], "method": {"slab": "The slab was cut from the bulk crystal, with 3 bilayers and an H-capped back. The lowest bilayer and its H are held. For this record DFT relaxed all but the 27 held atoms of the slab's 75 (Ge₅₅H₁₇F₃), in a periodic cell of 12.00 by 12.00 Å at 120° (1.25 nm²) that is 25 Å high. The cell's sides and the held atoms' places were set beforehand, with our DFT code, another plane-wave PAW code.", "dft": "Plane-wave PAW DFT in VASP 6.6.1, with a cutoff of 500 eV, a 2×2 mesh of k-points shifted from Γ by 0.5 and 0.5 of a step, Gaussian smearing of 0.01 eV and a dipole correction. Each gas is one molecule in a box, at the same cutoff. The PAW datasets are VASP's F_GW_new, Ge_GW, Ge_d and H_GW, whose projectors are applied in real space on slabs. Of an element's two, the one with the d shell as valence is for its atoms in the bonds that the search named, those that leave, those bound to N, O or F before the step, and a gas's. Structures were converged on r²SCAN+rVV10's own forces, to 0.03 eV/Å unless a doubt says otherwise, by our optimiser, in which a learned potential only chooses the next point. Each energy is then a single point from a fresh start, with its total moment held at a whole number. Where a closed shell on a slab had orbitals that polarise easily, or a narrow gap, a start with opposed moments was tried too, and a triplet if that won, if the gap was narrow or, in r²SCAN+rVV10, if one atom had filled and empty levels close together. A molecule with a small gap was tried at other total moments. Other methods began from r²SCAN+rVV10's moments, and on a slab kept an open shell's total. The lowest state is given, and that search can miss a lower one. The values in HSE06-D3(BJ), rev-vdW-DF2 and RPBE are such single points on r²SCAN+rVV10's structures, and not those methods' own minima or saddles. RPBE has no dispersion term, so can put a state that dispersion binds, as it does a large adsorbed molecule, far too high. Short launches in RPBE start each run, seed its spins, and print the charges of r²SCAN+rVV10's orbitals, which they then hold still. Their energies and forces, of which VASP can warn, aren't used. HSE06's exact exchange is on VASP's coarser grid (PRECFOCK = Fast), which by an estimate puts about 1% of such cases off by 0.02 to 0.05 eV, or over 10% of a small value.", "search": "Paths were searched with the potential PET-MAD (PET-MAD-S 1.6, learned from r²SCAN without spin), with D3(BJ) added. From 1 choice of reacting atoms it relaxed 80 poses with the bonds half made, tried to climb from 15 of them to saddles, and drove the bonds from 26 other starts, and found 0 paths. A path, or another reaction altogether, may exist. Beside those counts, a second search from 32 new starts, with another learned potential, offered DFT no further path. Paths that begin after some other reaction were refused. That was so for 5 of the first search's tries, so another reaction may come first. The lowest product was also sought by a second search, from new starts. A further try sought open lines along which to lead the etchant to the bond, but none looked promising in PET-MAD, so DFT followed none.", "zero_point_terms": "They are harmonic, from the vibrations of 10 atoms at and around the reacting bonds, with all the others held. DFT's are from central differences of 0.03 Å, which soften the turning of an X–H, so that a free H₂'s or HF's reads up to about 200i cm⁻¹. "}, "known_errors": ["Where 17 saddles from the same search were set against experiments, mostly for small molecules on silicon and metals, r²SCAN+rVV10's energy from the gas was off by 0.38 eV on average (70% of their mean size), and too low in 16. Against seven measured activation energies of eliminations from silanes, halodisilanes and germanes in the gas, r²SCAN+rVV10 with zero-point terms was off by 0.18 eV on average (8%), and missed our mark on the changes between like reactions (0.28 eV off, or about 100% of their mean size). On those molecules ωB97M-V (7%) and CCSD(T) (5%) met our marks. The highest step of one atom's removal didn't predict the measured activation energies of eight whole etches of Si and SiO₂, and missed our mark. Three of those, all by halogens or their atoms, had a stage for which no path to a stable product was found, and the other five were off by 0.8 eV on average (about 80%). These checks, and any counts of repeated searches, are from calculations in our DFT code, another code. The quickest 26 of 28 steps that were searched afresh in both codes had the same sort of outcome, though in one a search found only a part of the path. Their r²SCAN+rVV10 barriers and other energies differed by a mean 0.018 eV (under 2%), and by at most 0.05 eV but for two reaction energies (0.13 and 0.28 eV), whose searches probably found different products. The other 2 weren't compared.", "In a random 44 steps with a whole barrier, a harder search from another seed moved that by a mean 0.04 eV (3%), and lowered no highest saddle by over 0.05 eV, but in two it found only a barrier 0.3 or 0.5 eV (5 or 48%) higher. Of eight with a partial or stray path, it lowered one by 1.05 eV (75% of those barriers' mean). Of 11 with no barrier, it gave a saddle in one. ", "Energies are electronic ones, extrapolated to no smearing, with no zero-point, thermal or entropy terms and no spin–orbit coupling. They hold for this slab and coverage, and the slab's size wasn't varied for this case."], "doubts": ["In this step both of the molecule's halves form new bonds. A step in which one atom is taken and the rest escapes as a radical wasn't searched, and may be easier."], "reacting_bonds": {"mechanism_searched": "The reacting Ge atom gains F, and the Ge atom from which it parts gains F.", "where_the_product's_search_began": "directly", "bonds_to_form": ["Ge72–F76", "Ge46–F77"], "bonds_to_break": ["F76–F77", "Ge72–Ge46"]}, "outcome": "No path for this step was found, so the barrier is unknown. The search ended thus: “The search with the potential found no path.” The product is the lowest that a separate search with the potential found, relaxed by DFT.", "values": [{"quantity": "barrier", "definition": "No path was found.", "eV": null}, {"quantity": "reaction energy", "definition": "The energy of the products apart less that of the reactants apart. It's negative where the step releases energy.", "eV": {"r²SCAN+rVV10": -5.53, "HSE06-D3(BJ)": -5.37, "rev-vdW-DF2": -5.19, "RPBE": -5.38}, "agreement": "The slab's 3 methods with dispersion agree on the sign, and span 0.34 eV, or 6% of r²SCAN+rVV10's value. RPBE, without dispersion, has the same sign as r²SCAN+rVV10.", "zero_point_term_to_add_eV": {"r²SCAN+rVV10": 0.05}}], "states": {"about": "All of these are r²SCAN+rVV10's, unless a key names another method. An atom's number is its place in the cell, and a bonded neighbour is any atom within about 1.3 times the sum of the covalent radii, which at a saddle can be a mere contact. A slab's gap and edges are those of the whole thin slab at its k-points, surface states and underside included, so they aren't the material's own. Those points omit Γ, so they can overstate even the slab's gap, and serve only to compare states. Where a molecule has no bound empty level, its LUMO is a state of its box. The dipole is the whole cell's, and is positive where its positive end is on top. Bader's charges are left out where their basins were doubtful, and on a slab with covalent bonds between like atoms, where their signs can mislead. Hirshfeld's are on another scale, and are usually several times smaller. ", "in_order": [{"state": "the surface before the step", "is": "a minimum", "lengths_Å": {"Ge72–Ge46": 2.41}, "bonded_neighbours_Å": {"Ge46": "Ge72 2.41, Ge39 2.44, Ge40 2.44, Ge37 2.44", "Ge72": "F75 1.73, F74 1.73, F73 1.73, Ge46 2.41"}, "hirshfeld_charges_e": {"Ge46": 0.01, "Ge72": 0.5}, "gap_eV": {"r²SCAN+rVV10": 1.48, "HSE06-D3(BJ)": 1.82}, "band_edges_from_the_vacuum_eV": {"r²SCAN+rVV10": {"highest_filled": -5.56, "lowest_empty": -4.08}, "HSE06-D3(BJ)": {"highest_filled": -5.75, "lowest_empty": -3.93}}, "dipole_e_Å": -0.6}, {"state": "the arriving gas", "is": "a molecule of F₂", "lengths_Å": {"F76–F77": 1.4}, "bonded_neighbours_Å": {"F76": "F77 1.40", "F77": "F76 1.40"}, "hirshfeld_charges_e": {"F76": 0.0, "F77": 0.0}, "homo_lumo_gap_eV": {"r²SCAN+rVV10": 4.66, "HSE06-D3(BJ)": 7.13}}, {"state": "the surface after the step", "is": "a minimum", "lengths_Å": {"Ge46–F77": 1.77}, "bonded_neighbours_Å": {"Ge46": "F77 1.77, Ge40 2.44, Ge39 2.44, Ge37 2.44", "F77": "Ge46 1.77"}, "hirshfeld_charges_e": {"Ge46": 0.17, "F77": -0.26}, "gap_eV": {"r²SCAN+rVV10": 1.48, "HSE06-D3(BJ)": 1.81}, "band_edges_from_the_vacuum_eV": {"r²SCAN+rVV10": {"highest_filled": -4.99, "lowest_empty": -3.51}, "HSE06-D3(BJ)": {"highest_filled": -5.17, "lowest_empty": -3.36}}, "dipole_e_Å": -0.21}, {"state": "the leaving gas", "is": "a molecule of GeF₄", "lengths_Å": {"Ge72–F76": 1.69}, "bonded_neighbours_Å": {"Ge72": "F73 1.69, F76 1.69, F74 1.69, F75 1.69", "F76": "Ge72 1.69"}, "hirshfeld_charges_e": {"Ge72": 0.79, "F76": -0.2}, "homo_lumo_gap_eV": {"r²SCAN+rVV10": 8.15, "HSE06-D3(BJ)": 9.75}}]}, "structures": {"about": "Positions in Å of the reacting groups and the atoms that hold them, with the vacuum along +z. The minima and saddles are r²SCAN+rVV10's. The slab is periodic in its plane, so two bonded atoms may be printed a cell apart.", "the surface before the step": "Ge37 1.97 8.10 14.05; Ge39 4.00 4.57 14.04; Ge40 6.04 8.10 14.04; Ge46 4.01 6.92 14.69; Ge72 4.06 6.92 17.10; F73 5.45 6.13 17.79; F74 4.09 8.50 17.81; F75 2.73 6.14 17.88", "the surface after the step": "Ge37 1.98 8.10 14.06; Ge39 4.00 4.59 14.06; Ge40 6.03 8.10 14.06; Ge46 4.00 6.93 14.75; F77 4.01 6.93 16.52"}, "run_times": ["relaxations with the learned potential PET-MAD and D3(BJ) (75 atoms): 36 s on 8 vCPUs (AMD EPYC).", "r²SCAN+rVV10 relaxation in VASP, with the learned potential PET-MAD choosing the steps, 12 runs (72 to 77 atoms): 317 to 2,811 s each on 32 vCPUs (AMD EPYC, Intel Xeon).", "r²SCAN+rVV10 single point in VASP, after a rough start in RPBE, 16 runs (72 to 77 atoms): 248 to 8,919 s each on 32 vCPUs (AMD EPYC, Intel Xeon).", "r²SCAN+rVV10 relaxation in VASP, with the learned potential PET-MAD choosing the steps (75 atoms): 1,731 s on 16 vCPUs (AMD EPYC).", "search for the step's paths with the learned potential PET-MAD and D3(BJ), 2 runs (77 atoms): 813 to 5,364 s each on 16 vCPUs (AMD EPYC, Intel Xeon).", "starts for a second search with the learned potential PET-MAD and D3(BJ), 2 runs (77 atoms): 175 to 181 s each on 8 vCPUs (Intel Xeon).", "searches for saddles and their ends with a learned potential, and not DFT, 2 runs (77 atoms): 28 to 102 s each on one shared H100.", "search for the lowest product with the learned potential PET-MAD and D3(BJ) (77 atoms): 91 s on 16 vCPUs (Intel Xeon).", "r²SCAN+rVV10 relaxation of a molecule in VASP, with the learned potential PET-MAD choosing the steps, 3 runs (2 to 5 atoms): 99 to 198 s each on 8 vCPUs (AMD EPYC, Intel Xeon).", "r²SCAN+rVV10 single point of a molecule in VASP, after a rough start in RPBE, 3 runs (2 to 5 atoms): 93 to 149 s each on 8 vCPUs (AMD EPYC, Intel Xeon).", "first guesses at the step's saddles with the learned potential PET-MAD and D3(BJ) (77 atoms): 233 s on 16 vCPUs (AMD EPYC).", "relaxations with a learned potential, and not DFT (72 atoms): 21 s on one shared H100.", "checks of the proposed structures with the learned potential PET-MAD and D3(BJ) (77 atoms): 21 s on 8 vCPUs (Intel Xeon).", "rev-vdW-DF2 single point of a molecule in VASP, after a rough start in RPBE, 2 runs (2 to 5 atoms): 37 to 82 s each on 8 vCPUs (AMD EPYC, Intel Xeon).", "RPBE single point of a molecule in VASP, after a rough start in RPBE, 2 runs (2 to 5 atoms): 24 to 48 s each on 8 vCPUs (AMD EPYC, Intel Xeon).", "HSE06-D3(BJ) single point of a molecule in VASP, after a rough start in RPBE, 2 runs (2 to 5 atoms): 30 to 34 s each on 8 vCPUs (AMD EPYC, Intel Xeon).", "rev-vdW-DF2 single point in VASP, after a rough start in RPBE, 5 runs (72 to 77 atoms): 318 to 7,553 s each on 16 vCPUs (AMD EPYC, Intel Xeon).", "RPBE single point in VASP, after a rough start in RPBE, 5 runs (72 to 77 atoms): 192 to 3,818 s each on 16 vCPUs (AMD EPYC, Intel Xeon).", "HSE06-D3(BJ) single point in VASP, after a rough start in RPBE, 5 runs (72 to 77 atoms): 784 to 8,412 s each on 32 vCPUs (AMD EPYC, Intel Xeon).", "r²SCAN+rVV10 force constants by finite differences in VASP, 5 runs (72 to 77 atoms): 3,449 to 10,781 s each on 32 vCPUs (AMD EPYC, Intel Xeon).", "r²SCAN+rVV10 force constants by finite differences in VASP, 2 runs (2 to 5 atoms): 323 to 847 s each on 8 vCPUs (AMD EPYC, Intel Xeon).", "r²SCAN+rVV10 search for saddles and their ends in VASP, with the learned potential PET-MAD choosing the steps, 2 runs (77 atoms): 17,751 to 18,353 s each on 32 vCPUs (AMD EPYC, Intel Xeon).", "search for open lines to the bond with the learned potential PET-MAD and D3(BJ) (77 atoms): 360 s on 16 vCPUs (AMD EPYC)."]}